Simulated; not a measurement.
{"formula": "Zr5Ti7O24", "space_group": "Pc", "property": "point defect", "of": {"defect": "V on Zr's site", "site": ["Zr", "2a", 0, 0.0793, 0]}, "method": {"name": "r²SCAN supercell at one k-point, searched from several starting structures in PBEsol, relaxed in VASP, given its energies by single points in our DFT code, corrected for its size, and set against HSE06's band edges", "program": "VASP 6.6.1 for the supercells' structures, with our DFT code for their energies, our DFT code for the band edges and the permittivity, and pydefect 0.10.1 for the correction", "known_error": "Twenty-nine levels of Ti to Cu, nearly all in tetrahedral semiconductors, were 0.2 eV from measured ones on average, but both in gaps of over 3.5 eV were 0.8 too high; formation energies were 0.5 eV off for Schottky and Frenkel pairs, nearly all in halides, and a like calculation of neutral oxygen vacancies was 0.8 eV off. All those tests but the oxygen vacancies' had VASP's energies for the supercells, and not our DFT code's. The cells weren't relaxed again in our DFT code, which would usually change the energies only slightly. A capture's relaxation and emission peak are more sensitive to that."}, "notes": ["The remaining notes are on the crystal's structure and ground state.", "In a wide-gap oxide of Ti, V, Nb, Ta, Mo or W, the gap in r²SCAN is typically 0 to 15% below the measured edge of absorption, by our tests."], "caution": "Some of these results are doubtful; see the notes after them.", "values": {"host_band_gap_eV": 4.84, "stable_charges": [1, 0, -1, -2], "further_charges_may_be_stable": true, "transition_levels": [{"charges": "+1/0", "above_valence_band_eV": 2.88, "below_conduction_band_eV": 1.96}, {"charges": "0/-1", "above_valence_band_eV": 3.44, "below_conduction_band_eV": 1.4}, {"charges": "-1/-2", "above_valence_band_eV": 4.23, "below_conduction_band_eV": 0.61}], "formation_energy_with_fermi_level_at_valence_band_top_eV": {"+1": -3.11, "0": -0.23, "-1": 3.21, "-2": 7.43, "-3": 13.13}, "formation_energy_with_fermi_level_in_mid_gap_eV": -0.69, "growth_for_these_energies": {"favours_the_defect": "most", "chemical_potentials_from_elements_at_0_K_eV": {"V": -3.98, "Zr": -7.33}, "in_equilibrium_with": ["the phases into which the crystal would decompose, in its place", "solid ZrO₂ from the Materials Project", "solid V₉O₁₇", "solid V₆O₁₃ from the Materials Project"]}, "unpaired_electrons": {"+1": 0, "0": 1, "-1": 2, "-2": 3}, "capture_of_a_carrier": {"charge_before": 0, "captures": "hole", "zero_phonon_line_eV": 2.88, "relaxation_energy_eV": null, "mean_phonon_energy_meV": null, "huang_rhys_factor": null, "classical_barrier_to_nonradiative_capture_eV": null, "emission_peak_if_radiative_eV": null, "emission_width_at_300_K_eV": null}}, "structure": {"cell": {"a": 5.352, "b": 14.392, "c": 11.375, "beta": 118.16}, "sites": [["Zr", "2a", 0, 0.0793, 0], ["Zr", "2a", -0.0001, 0.2516, 0.466], ["Zr", "2a", 0.2874, 0.2568, 0.2207], ["Zr", "2a", 0.4994, 0.2549, 0.9707], ["Zr", "2a", 0.7786, 0.251, 0.7159], ["Ti", "2a", 0.2982, 0.4179, 0.6835], ["Ti", "2a", 0.3534, 0.0835, 0.7489], ["Ti", "2a", 0.4155, 0.4204, 0.4347], ["Ti", "2a", 0.4724, 0.0847, 0.4928], ["Ti", "2a", 0.8022, 0.4223, 0.1843], ["Ti", "2a", 0.8403, 0.0845, 0.2418], ["Ti", "2a", 0.9175, 0.419, 0.9337], ["O", "2a", 0.0141, 0.3302, 0.6259], ["O", "2a", 0.0565, 0.34, 0.328], ["O", "2a", 0.072, 0.0065, 0.1698], ["O", "2a", 0.0834, 0.3317, 0.8738], ["O", "2a", 0.0777, 0.0225, 0.4038], ["O", "2a", 0.1894, 0.4887, 0.5177], ["O", "2a", 0.1939, 0.1678, 0.8156], ["O", "2a", 0.198, 0.4902, 0.2686], ["O", "2a", 0.2263, 0.1692, 0.3536], ["O", "2a", 0.2847, 0.1814, 0.065], ["O", "2a", 0.3235, 0.1621, 0.6029], ["O", "2a", 0.4477, 0.3372, 0.5779], ["O", "2a", 0.5115, 0.3382, 0.1253], ["O", "2a", 0.5539, 0.3383, 0.8287], ["O", "2a", 0.5504, 0.0024, 0.6509], ["O", "2a", 0.5774, 0.0079, 0.909], ["O", "2a", 0.5922, 0.3347, 0.3775], ["O", "2a", 0.6928, 0.4904, 0.0182], ["O", "2a", 0.6956, 0.4869, 0.7674], ["O", "2a", 0.6945, 0.1738, 0.3105], ["O", "2a", 0.7139, 0.1636, 0.8478], ["O", "2a", 0.7669, 0.1699, 0.5606], ["O", "2a", 0.8276, 0.1657, 0.1039], ["O", "2a", 0.9457, 0.339, 0.0776]], "relaxed_in": "r²SCAN", "starting_structure": "a calculated one from the Materials Project"}, "ground_state": {"method": "r²SCAN", "program": "our DFT code", "energy_above_hull_meV_per_atom": 13, "magnetic_order": "none"}, "notes_on_the_results": {"notes": ["Its formation energy is below zero at every Fermi level, so either the crystal takes up this defect in bulk, or a competing phase that would limit it isn't listed.", "Charges from +1 to −3 were calculated, in a supercell of 144 atoms whose images lie 10.7 Å apart. There, at one mean-value k-point, away from Γ, VASP relaxed 28 defect structures with PBEsol, and then, with r²SCAN, the best at each charge that the defect held. A relaxation stops, often at its first step in the second functional, once it is predicted to gain under 4 meV more in the first or 8 meV in the second, and that gain is counted. One that runs out of steps may have up to 50 meV left. The size correction (after Kumagai and Oba) uses a static permittivity of 22 to 65 by axis. Of three sites it is on the one that is lowest at a charge of +1, by 1.37 and 1.60 eV in PBEsol. Its other charges were started only there, and on another site its levels may differ. Of the five sites that Zr has, only three were calculated.", "Aligned by the mean electrostatic potential, HSE06's valence-band top lies 0.68 eV below r²SCAN's, and its conduction-band bottom 0.60 eV above r²SCAN's, whose gap is 3.55 eV with the supercell's settings. Unless it is said below, a deep level stays put while those edges move, so its depth changes by that edge's shift.", "The formation energies and levels are from single points in our DFT code with r²SCAN, at the same k-point, on the structures that VASP relaxed: the perfect cell's and the defect's at charges of +1, 0, −1, −2 and −3. The elements' energies are our DFT code's too, as the chemical potentials are. The structures, the spins, the orbitals that decide which states count and the relaxation that follows a capture are VASP's. So are r²SCAN's own gap and band edges above, and the energy by which the perfect crystal traps a carrier, which therefore compares only roughly with the energies here.", "At a charge of +1, it has 6 O at 1.73 to 2.14 Å, where Zr had 6 O at 1.99 to 2.24 Å. At a charge of 0, with one unpaired electron and 87% of the atoms' spin on one V, it has 6 O at 1.82 to 2.12 Å, where Zr had 6 O at 1.99 to 2.24 Å. At a charge of −1, with two unpaired electrons and 87% of the atoms' spin on one V, it has 6 O at 1.92 to 2.08 Å, where Zr had 6 O at 1.99 to 2.24 Å. At a charge of −2, with three unpaired electrons and 71% of the atoms' spin on one V, it has 6 O at 1.98 to 2.09 Å, where Zr had 6 O at 1.99 to 2.24 Å.", "These energies put the crystal 13 meV per atom above its competing phases of other formulas, which is within the functional's error, so it is taken as level with them, which narrows the chemical potentials' range or fixes them.", "At a charge of 0 the defect can capture a hole from the valence-band top, which frees 2.88 eV. The energy that the atoms then give to phonons is too sensitive to the small forces that were left on the initial structure, so it isn't given, and nor is what follows from it. Any error in HSE06's gap passes into these energies. Transitions within V's own d or f shells weren't calculated. The hole is taken from its band's edge, though by this method it first traps itself in this crystal, by 0.58 eV, which would lower the zero-phonon line by as much.", "Where V has a partly filled d or f shell, its levels are less sure, since r²SCAN misplaces such a shell. At a charge of −3 a state with four unpaired electrons lay lowest in PBEsol, but had some of its charge in a band. So the one that was kept, with no unpaired electrons, may be an excited state, and that charge more stable than it seems.", "O₂ is taken as no richer than at 1000 K and 1 bar, and all else is at 0 K. With the Fermi level less than 3.11 eV above the valence-band top, or less than 1.63 eV below the conduction-band bottom, its energy is below zero, so it would form until it had pushed the Fermi level back.", "By this method, the last electron at a charge of −2 is bound hardly more deeply, if at all, than one that traps itself in the perfect crystal, which gains 0.54 eV with its self-interaction avoided. So it may belong or pass to the host, and that charge may not be stable. Only the nearest neighbours are listed, so longer bonds may be left out. In such a compound of Ti, HSE06's gap may be too wide as well as too narrow, and the levels' depths err with it. The edges' error also passes into the formation energies of charged states, and of those with a shallow or localised carrier."]}, "run_times": {"this_property": ["Our DFT code, r²SCAN single point, 7 runs: from 83 s (72 atoms, 20 k-points) to 4.8 min (144 atoms, 1 k-point, spin-polarised, charged cell) on 4 vCPUs (Intel Xeon), summing to 20 min.", "Our DFT code, HSE06 single point with band energies (72 atoms, 8 k-points, bands at 3 k-points): 11 min on 32 vCPUs (Intel Xeon).", "Our DFT code, r²SCAN single point with band energies (72 atoms, 24 k-points, bands at 4 k-points): 99 s on 4 vCPUs (AMD EPYC 9R45).", "Our DFT code, r²SCAN DFPT Γ-point phonons, permittivity and Born charges with their ground state (72 atoms, 20 k-points, further k-points of its own for the field's response): 17 min on 16 vCPUs (AMD EPYC).", "pydefect, finite-size charge corrections, 31 runs: 2 to 6 s each on 4 vCPUs, summing to 1.8 min.", "Its runs, timed or not, include those on the perfect crystal, and any on an element, but not those behind its hull of competing phases."]}}